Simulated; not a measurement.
{"formula": "La2ScPd9", "space_group": "P4/mmm", "property": "plasma frequency and Fermi velocity", "method": {"name": "r²SCAN", "program": "The DFT code and BoltzTraP2 26.3.1", "known_error": "In our tests on 28 metals, its plasma frequencies missed the measured ones by 13% in the median and were mostly too high, most of all in the magnets Fe and FeSn, at 1.7 and 2.6 times the measured."}, "notes": ["BoltzTraP2 interpolated the bands from 1598 irreducible k-points. The sums over the Fermi surface are at 300 K, without spin–orbit coupling. The plasma frequency is Drude's, unscreened. All electrons are taken to have one mean free path λ, which isn't calculated. Correlations that make electrons heavier are left out."], "values": {"plasma_frequency_eV": 3.65, "rms_fermi_velocity_1e5_m_per_s": 5.96, "resistivity_times_mean_free_path_1e-16_ohm_m2": 23.1, "lowest_plasma_frequency_eV": 2.91, "highest_plasma_frequency_eV": 3.96, "resistivity_times_mean_free_path_along_best_axis_1e-16_ohm_m2": 19.5, "resistivity_times_mean_free_path_along_worst_axis_1e-16_ohm_m2": 36.6}, "structure": {"cell": {"a": 4.143, "c": 12.293}, "sites": [["La", "2g", 0, 0, 0.3253], ["Sc", "1a", 0, 0, 0], ["Pd", "1c", 0.5, 0.5, 0], ["Pd", "2e", 0, 0.5, 0.5], ["Pd", "2h", 0.5, 0.5, 0.3276], ["Pd", "4i", 0, 0.5, 0.1524]], "relaxed_in": "r²SCAN", "starting_structure": "a calculated one from the Alexandria database"}, "ground_state": {"method": "r²SCAN", "program": "dft", "energy_above_hull_meV_per_atom": 9, "magnetic_order": "none"}, "notes_on_the_results": {"notes": ["The plasma frequency is 3.96 eV in the ab plane and 2.91 along c, with a root mean square of 3.65. On their own k-mesh, these sums have 0.25 states per eV and atom at the Fermi level.", "The resistivity times λ is 19.5 × 10⁻¹⁶ Ω m² in the ab plane and 36.6 along c, with a harmonic mean of 23.1."]}, "run_times": {"this_property": ["r²SCAN single point with band energies (12 atoms, 196 k-points, bands at 50 k-points): 27 s on 4 vCPUs (AMD EPYC).", "r²SCAN single point with band energies, 9 runs (12 atoms, 196 k-points): from 12 s (bands at 105 k-points) to 81 s (bands at 799 k-points) on 16 vCPUs, summing to 4.7 min.", "BoltzTraP2, band interpolation and Boltzmann transport, 5 runs (12 atoms, 8 bands): from 8 s (50 irreducible k-points) to 22 s (1,598 irreducible k-points) on 4 vCPUs (AMD EPYC), summing to 62 s.", "Together these used 81 vCPU-minutes."]}}